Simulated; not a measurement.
{"formula": "Ba2YIrO6", "space_group": "Fm-3m", "property": "shifts of the vibrations at Γ with pressure", "method": {"name": "harmonic modes at Γ, from force constants by displacements in r²SCAN, in cells with 2% less and more volume, with the shape and atoms relaxed, in the same magnetic order", "program": "The DFT code, with our own scripts for the modes and their slopes", "known_error": "In our only test on a metal, Sb, the slope was nearly twice the measured one, while in 14 insulators without moments, half of 62 measured slopes, all under 10 cm⁻¹ per GPa, were met within 0.4."}, "notes": ["A Grüneisen parameter is −d ln ν/d ln V, and a slope is that times the frequency over the bulk modulus, both at zero pressure and 0 K.", "In our tests, two codes' Grüneisen parameters differed by up to 0.15 for lines above 170 cm⁻¹, and mostly by up to 0.4 for those from 90 to 150, and none under 90 was compared. For a line near 90 cm⁻¹ that pressure softens fast, they were −5.9 and −4.4.", "In our tests on 20 non-magnetic metals in r²SCAN, 1.5 times the k-points along each axis changed the highest line's Grüneisen parameter by 3% or less in 18, and by 10 and 14% in the other two.", "The k-points can move a metal's low modes far: in our tests a denser mesh raised one by half in one metal, and made a large imaginary one real in another.", "The values leave out spin–orbit coupling.", "The remaining notes are on the crystal's structure and ground state.", "Without a U, r²SCAN can turn an insulating oxide or halide with moments into a metal.", "The magnetic orders were compared without spin–orbit coupling, which is strong on Ir, and can change which is lowest.", "r²SCAN can give a metal moments that are too large, or that the real one lacks, and can choose the wrong order."], "caution": "Some of these results are doubtful; see the notes after them.", "structure": {"cell": {"a": 8.356}, "sites": [["Ba", "8c", 0.25, 0.25, 0.25], ["Y", "4a", 0, 0, 0], ["Ir", "4b", 0.5, 0.5, 0.5], ["O", "24e", 0.2649, 0, 0]], "relaxed_in": "r²SCAN", "starting_structure": "a calculated one from the Materials Project"}, "values": {"highest_mode_slope_cm-1_per_GPa": 7.6, "highest_mode_gruneisen_parameter": 1.48, "least_gruneisen_parameter_of_modes_from_50_cm-1": -1.8, "modes": [{"frequency_cm-1": 81, "symmetry": "T1g", "allowed_in": "neither Raman nor infrared", "gruneisen_parameter": -1.8, "slope_cm-1_per_GPa": -1.0, "kinetic_energy_and_motion": "O 100%; turns IrO₆ groups"}, {"frequency_cm-1": 104, "symmetry": "T2g", "allowed_in": "Raman", "gruneisen_parameter": 2.4, "slope_cm-1_per_GPa": 1.6, "kinetic_energy_and_motion": "Ba 100%"}, {"frequency_cm-1": 106, "symmetry": "T1u", "allowed_in": "infrared", "gruneisen_parameter": 3.1, "slope_cm-1_per_GPa": 2.1, "kinetic_energy_and_motion": "Ba 57%, Ir 25%"}, {"frequency_cm-1": 235, "symmetry": "T1u", "allowed_in": "infrared", "gruneisen_parameter": 1.73, "slope_cm-1_per_GPa": 2.7, "kinetic_energy_and_motion": "Y 81%"}, {"frequency_cm-1": 290, "symmetry": "T2u", "allowed_in": "neither Raman nor infrared", "gruneisen_parameter": 0.61, "slope_cm-1_per_GPa": 1.1, "kinetic_energy_and_motion": "O 100%; bends IrO₆ groups"}, {"frequency_cm-1": 344, "symmetry": "T1u", "allowed_in": "infrared", "gruneisen_parameter": 0.52, "slope_cm-1_per_GPa": 1.2, "kinetic_energy_and_motion": "O 71%, Ir 29%; bends IrO₆ groups"}, {"frequency_cm-1": 344, "symmetry": "T2g", "allowed_in": "Raman", "gruneisen_parameter": 0.46, "slope_cm-1_per_GPa": 1.0, "kinetic_energy_and_motion": "O 100%; bends IrO₆ groups"}, {"frequency_cm-1": 563, "symmetry": "Eg", "allowed_in": "Raman", "gruneisen_parameter": 2.78, "slope_cm-1_per_GPa": 10.3, "kinetic_energy_and_motion": "O 100%; stretches Ir–O antisymmetrically"}, {"frequency_cm-1": 582, "symmetry": "T1u", "allowed_in": "infrared", "gruneisen_parameter": 2.22, "slope_cm-1_per_GPa": 8.5, "kinetic_energy_and_motion": "O 94%; stretches Ir–O antisymmetrically"}, {"frequency_cm-1": 779, "symmetry": "A1g", "allowed_in": "Raman", "gruneisen_parameter": 1.48, "slope_cm-1_per_GPa": 7.6, "kinetic_energy_and_motion": "O 100%; stretches Ir–O symmetrically"}], "bulk_modulus_GPa": 152}, "ground_state": {"method": "r²SCAN", "program": "dft", "energy_above_hull_meV_per_atom": 0, "magnetic_order": "ferromagnetic"}, "notes_on_the_results": {"notes": ["If it's really a metal, free electrons largely hide the infrared lines.", "A separate calculation of its harmonic spectrum, by frozen waves, found no imaginary mode at its own wavevectors.", "The remaining notes are on the crystal's structure and ground state.", "The Ir ions lie on a symmetry axis and, by a rough count from the net moment, may have their d level partly filled. Uniform strains that split it led to no clearly lower state, but no run started from a Jahn–Teller distortion that alternates from ion to ion. So r²SCAN could have missed a gap that needs such a distortion, or an order of the orbitals or charges.", "By the formula's charges, its Ir has four 5d electrons, and in an octahedron spin–orbit coupling usually leaves such an ion with no moment (J = 0). So the real crystal may well have no moments on Ir, and no order of them. In our tests K₂OsBr₆ and Ba₂YIrO₆ kept their moments even with the coupling, though both are really non-magnetic (Warzanowski et al., doi:10.1103/PhysRevB.108.125120, 2023; and Hammerath et al., arXiv:1707.06027, 2017)."]}, "run_times": {"this_property": ["r²SCAN relaxation in a fixed cell, 3 runs (10 atoms, 9×9×9 k-mesh, spin-polarised): from 9 s (2 steps) to 15 s (3 steps) on 16 vCPUs (AMD EPYC), summing to 36 s.", "r²SCAN finite-difference Γ-point phonons with their ground state, 3 runs (10 atoms, 9×9×9 k-mesh, spin-polarised): 2.3 to 3.0 min each on 16 vCPUs (AMD EPYC), summing to 7.9 min.", "Together these used 2.3 vCPU-hours."]}}